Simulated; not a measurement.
{"material": "amorphous Ti₀.₈La₀.₂O₁.₁₆N₀.₅ on 4H-SiC", "family": "amorphous insulators on GaN and silicon carbide", "design": {"channel": "4H-SiC", "host": "Ti", "guest": "La", "share": 0.2, "nitrogen": 0.3}, "what": "one periodic stack of amorphous Ti₀.₈La₀.₂O₁.₁₆N₀.₅ and 4H-SiC(0001), with two interfaces", "formula": "La7Ti29C120H24N21O49Si120", "method": "Quenched from the melt with the learned potential PET-MAD, and partly relaxed in r²SCAN with the channel's inner planes held. The barriers use this stack's line-up, HSE06 edges for the channel, and dielectric-dependent PBE0 edges for the vibrating glass. The channel is two mirrored halves, whose backs are capped with hydrogen and face each other across a gap.", "check_against_measurements": {"summary": "Barriers for holes were compared with 18 photoemission values from three groups, mostly of simple oxides on GaN. A change of insulator within one group's values was 0.63 eV off, against 1.03 eV for predicting no change, but among the metal oxides alone it was hardly better than predicting no change. Barriers for electrons failed the same check (1.6 eV off, no better than no change), and oxynitrides, the interface's own dipole and the other properties are unchecked.", "properties": {"barrier for holes": {"bar": "missed, with an error in a change of 0.63 eV, where 0.5 was allowed and predicting no change gives 1.03", "least_change_taken_as_resolved": "0.65 eV"}}, "failed": {"barrier for electrons": "an error in a change of 1.63 eV, against a bar of 0.50 and 1.60 for predicting no change"}}, "known_limit": "Against 12 measured cases on GaN and SiC, ten of this method's conduction edges were within about 0.8 eV, as often high as low. MgO's was about 3 eV too low, and that of an oxide of Al and Ti 1.5 eV too high. So a change in the barrier for electrons between insulators was no better than predicting none.", "caveats": ["By our own rule, a cell is partly crystallised if its cations' strongest Bragg peak is over half a perfect crystal's. Glassy ones have 0.15 to 0.4 of it, and some lie between.", "The hybrid's gaps of these glasses can miss those of real films by about 2 eV either way. Silica's is 9.9 eV against a measured 8.9 (Afanas'ev and Stesmans, 2000), and MgO's barriers on GaN are 2.3 eV for holes and 0.1 for electrons, against a measured 1.2 and 2.8 (Supardan and colleagues, 2019)."], "quench_ps": 13.8, "partly_crystallised": false, "strongest_bragg_peak_of_the_cations": 0.316, "barriers_ev": {"electrons": -0.756, "holes": 0.997}, "r2scan_gap_at_one_k_point_ev": 1.439, "largest_force_left_ev_angstrom": 0.093, "structure_from_learned_potential": {"lattice_angstrom": [[9.228, 5.328, 0.0], [-9.228, 5.328, 0.0], [0.0, 0.0, 43.124]], "sites_fractional": [["Si", 0.0063, 0.5031, 0.6348], ["Si", 0.1717, 0.8366, 0.6347], ["Si", 0.0058, 0.0028, 0.6362], ["Si", 0.1712, 0.3351, 0.6351], ["Si", 0.3371, 0.6698, 0.6346], ["Si", 0.3363, 0.1669, 0.6357], ["Si", 0.5008, 0.5025, 0.6367], ["Si", 0.6679, 0.8372, 0.6363], ["Si", 0.5048, 0.0045, 0.6346], ["Si", 0.6693, 0.3334, 0.6367], ["Si", 0.8378, 0.6701, 0.6358], ["Si", 0.8378, 0.1717, 0.6347], ["C", 0.1709, 0.6703, 0.62], ["C", 0.3376, 0.0028, 0.6203], ["C", 0.1702, 0.1681, 0.6209], ["C", 0.3361, 0.5024, 0.6208], ["C", 0.5028, 0.8366, 0.6205], ["C", 0.5028, 0.3359, 0.6222], ["C", 0.6692, 0.6691, 0.6223], ["C", 0.8375, 0.0021, 0.622], ["C", 0.67, 0.1693, 0.6202], ["C", 0.8358, 0.5017, 0.622], ["C", 0.0032, 0.8358, 0.6209], ["C", 0.0049, 0.3357, 0.6201], ["Si", 0.1674, 0.6673, 0.5768], ["Si", 0.3341, 0.0005, 0.5769], ["Si", 0.167, 0.1667, 0.5772], ["Si", 0.3336, 0.5003, 0.5771], ["Si", 0.5004, 0.834, 0.577], ["Si", 0.5004, 0.3338, 0.5778], ["Si", 0.6669, 0.667, 0.5778], ["Si", 0.8341, 0.0002, 0.5776], ["Si", 0.667, 0.1672, 0.5769], ["Si", 0.8334, 0.5001, 0.5776], ["Si", 0.0003, 0.8337, 0.5772], ["Si", 0.0009, 0.3337, 0.5769], ["C", 0.1667, 0.5, 0.5626], ["C", 0.3333, 0.8333, 0.5626], ["C", 0.1667, 1.0, 0.5626], ["C", 0.3333, 0.3333, 0.5626], ["C", 0.5, 0.6667, 0.5626], ["C", 0.5, 0.1667, 0.5626], ["C", 0.6667, 0.5, 0.5626], ["C", 0.8333, 0.8333, 0.5626], ["C", 0.6667, 1.0, 0.5626], ["C", 0.8333, 0.3333, 0.5626], ["C", 0.0, 0.6667, 0.5626], ["C", 0.0, 0.1667, 0.5626], ["Si", 0.1667, 0.5, 0.5187], ["Si", 0.3333, 0.8333, 0.5187], ["Si", 0.1667, 1.0, 0.5187], ["Si", 0.3333, 0.3333, 0.5187], ["Si", 0.5, 0.6667, 0.5187], ["Si", 0.5, 0.1667, 0.5187], ["Si", 0.6667, 0.5, 0.5187], ["Si", 0.8333, 0.8333, 0.5187], ["Si", 0.6667, 1.0, 0.5187], ["Si", 0.8333, 0.3333, 0.5187], ["Si", 0.0, 0.6667, 0.5187], ["Si", 0.0, 0.1667, 0.5187], ["C", 0.1667, 0.6667, 0.5041], ["C", 0.3333, 0.0, 0.5041], ["C", 0.1667, 0.1667, 0.5041], ["C", 0.3333, 0.5, 0.5041], ["C", 0.5, 0.8333, 0.5041], ["C", 0.5, 0.3333, 0.5041], ["C", 0.6667, 0.6667, 0.5041], ["C", 0.8333, 0.0, 0.5041], ["C", 0.6667, 0.1667, 0.5041], ["C", 0.8333, 0.5, 0.5041], ["C", 0.0, 0.8333, 0.5041], ["C", 0.0, 0.3333, 0.5041], ["Si", 0.1667, 0.6667, 0.4603], ["Si", 0.3333, 0.0, 0.4603], ["Si", 0.1667, 0.1667, 0.4603], ["Si", 0.3333, 0.5, 0.4603], ["Si", 0.5, 0.8333, 0.4603], ["Si", 0.5, 0.3333, 0.4603], ["Si", 0.6667, 0.6667, 0.4603], ["Si", 0.8333, 0.0, 0.4603], ["Si", 0.6667, 0.1667, 0.4603], ["Si", 0.8333, 0.5, 0.4603], ["Si", 0.0, 0.8333, 0.4603], ["Si", 0.0, 0.3333, 0.4603], ["C", 1.0, 0.5, 0.4458], ["C", 0.1667, 0.8333, 0.4458], ["C", 0.0, 0.0, 0.4458], ["C", 0.1667, 0.3333, 0.4458], ["C", 0.3333, 0.6667, 0.4458], ["C", 0.3333, 0.1667, 0.4458], ["C", 0.5, 0.5, 0.4458], ["C", 0.6667, 0.8333, 0.4458], ["C", 0.5, 1.0, 0.4458], ["C", 0.6667, 0.3333, 0.4458], ["C", 0.8333, 0.6667, 0.4458], ["C", 0.8333, 0.1667, 0.4458], ["Si", 1.0, 0.5, 0.4019], ["Si", 0.1667, 0.8333, 0.4019], ["Si", 0.0, 0.0, 0.4019], ["Si", 0.1667, 0.3333, 0.4019], ["Si", 0.3333, 0.6667, 0.4019], ["Si", 0.3333, 0.1667, 0.4019], ["Si", 0.5, 0.5, 0.4019], ["Si", 0.6667, 0.8333, 0.4019], ["Si", 0.5, 1.0, 0.4019], ["Si", 0.6667, 0.3333, 0.4019], ["Si", 0.8333, 0.6667, 0.4019], ["Si", 0.8333, 0.1667, 0.4019], ["C", 0.1667, 0.6667, 0.3873], ["C", 0.3333, 0.0, 0.3873], ["C", 0.1667, 0.1667, 0.3873], ["C", 0.3333, 0.5, 0.3873], ["C", 0.5, 0.8333, 0.3873], ["C", 0.5, 0.3333, 0.3873], ["C", 0.6667, 0.6667, 0.3873], ["C", 0.8333, 0.0, 0.3873], ["C", 0.6667, 0.1667, 0.3873], ["C", 0.8333, 0.5, 0.3873], ["C", 0.0, 0.8333, 0.3873], ["C", 0.0, 0.3333, 0.3873], ["H", 0.1667, 0.6667, 0.3625], ["H", 0.3333, 0.0, 0.3625], ["H", 0.1667, 0.1667, 0.3625], ["H", 0.3333, 0.5, 0.3625], ["H", 0.5, 0.8333, 0.3625], ["H", 0.5, 0.3333, 0.3625], ["H", 0.6667, 0.6667, 0.3625], ["H", 0.8333, 0.0, 0.3625], ["H", 0.6667, 0.1667, 0.3625], ["H", 0.8333, 0.5, 0.3625], ["H", 0.0, 0.8333, 0.3625], ["H", 0.0, 0.3333, 0.3625], ["Si", 0.9932, 0.4988, 0.9991], ["Si", 0.16, 0.8335, 0.0022], ["Si", 0.9857, 0.9919, 0.9975], ["Si", 0.1626, 0.3395, 0.9992], ["Si", 0.3285, 0.6678, 0.9995], ["Si", 0.3286, 0.1649, 0.0002], ["Si", 0.4917, 0.5015, 0.9977], ["Si", 0.6617, 0.8366, 0.999], ["Si", 0.4937, 0.0001, 0.0016], ["Si", 0.662, 0.3318, 0.9997], ["Si", 0.8244, 0.6622, 0.9996], ["Si", 0.829, 0.1689, 0.9991], ["C", 0.1612, 0.666, 0.0141], ["C", 0.3279, 0.0003, 0.0161], ["C", 0.1585, 0.1653, 0.0117], ["C", 0.3287, 0.5014, 0.0146], ["C", 0.495, 0.8333, 0.0143], ["C", 0.4947, 0.3347, 0.0135], ["C", 0.6599, 0.667, 0.0133], ["C", 0.8282, 0.0012, 0.0142], ["C", 0.6622, 0.1659, 0.0147], ["C", 0.8282, 0.499, 0.0144], ["C", 0.9916, 0.8309, 0.0143], ["C", 0.9958, 0.3342, 0.0143], ["Si", 0.1657, 0.666, 0.0582], ["Si", 0.3328, 0.0005, 0.0591], ["Si", 0.1648, 0.1663, 0.0573], ["Si", 0.3328, 0.5002, 0.0582], ["Si", 0.4994, 0.8331, 0.0583], ["Si", 0.4992, 0.334, 0.0578], ["Si", 0.6652, 0.6665, 0.0577], ["Si", 0.8328, 0.0002, 0.0579], ["Si", 0.6663, 0.1666, 0.0584], ["Si", 0.8326, 0.4999, 0.0581], ["Si", 0.9981, 0.833, 0.0583], ["Si", 0.9994, 0.3335, 0.0581], ["C", 0.1667, 0.5, 0.0729], ["C", 0.3333, 0.8333, 0.0729], ["C", 0.1667, 1.0, 0.0729], ["C", 0.3333, 0.3333, 0.0729], ["C", 0.5, 0.6667, 0.0729], ["C", 0.5, 0.1667, 0.0729], ["C", 0.6667, 0.5, 0.0729], ["C", 0.8333, 0.8333, 0.0729], ["C", 0.6667, 1.0, 0.0729], ["C", 0.8333, 0.3333, 0.0729], ["C", 0.0, 0.6667, 0.0729], ["C", 0.0, 0.1667, 0.0729], ["Si", 0.1667, 0.5, 0.1168], ["Si", 0.3333, 0.8333, 0.1168], ["Si", 0.1667, 1.0, 0.1168], ["Si", 0.3333, 0.3333, 0.1168], ["Si", 0.5, 0.6667, 0.1168], ["Si", 0.5, 0.1667, 0.1168], ["Si", 0.6667, 0.5, 0.1168], ["Si", 0.8333, 0.8333, 0.1168], ["Si", 0.6667, 1.0, 0.1168], ["Si", 0.8333, 0.3333, 0.1168], ["Si", 0.0, 0.6667, 0.1168], ["Si", 0.0, 0.1667, 0.1168], ["C", 0.1667, 0.6667, 0.1314], ["C", 0.3333, 0.0, 0.1314], ["C", 0.1667, 0.1667, 0.1314], ["C", 0.3333, 0.5, 0.1314], ["C", 0.5, 0.8333, 0.1314], ["C", 0.5, 0.3333, 0.1314], ["C", 0.6667, 0.6667, 0.1314], ["C", 0.8333, 0.0, 0.1314], ["C", 0.6667, 0.1667, 0.1314], ["C", 0.8333, 0.5, 0.1314], ["C", 0.0, 0.8333, 0.1314], ["C", 0.0, 0.3333, 0.1314], ["Si", 0.1667, 0.6667, 0.1752], ["Si", 0.3333, 0.0, 0.1752], ["Si", 0.1667, 0.1667, 0.1752], ["Si", 0.3333, 0.5, 0.1752], ["Si", 0.5, 0.8333, 0.1752], ["Si", 0.5, 0.3333, 0.1752], ["Si", 0.6667, 0.6667, 0.1752], ["Si", 0.8333, 0.0, 0.1752], ["Si", 0.6667, 0.1667, 0.1752], ["Si", 0.8333, 0.5, 0.1752], ["Si", 0.0, 0.8333, 0.1752], ["Si", 0.0, 0.3333, 0.1752], ["C", 1.0, 0.5, 0.1896], ["C", 0.1667, 0.8333, 0.1896], ["C", 0.0, 0.0, 0.1896], ["C", 0.1667, 0.3333, 0.1896], ["C", 0.3333, 0.6667, 0.1896], ["C", 0.3333, 0.1667, 0.1896], ["C", 0.5, 0.5, 0.1896], ["C", 0.6667, 0.8333, 0.1896], ["C", 0.5, 1.0, 0.1896], ["C", 0.6667, 0.3333, 0.1896], ["C", 0.8333, 0.6667, 0.1896], ["C", 0.8333, 0.1667, 0.1896], ["Si", 1.0, 0.5, 0.2335], ["Si", 0.1667, 0.8333, 0.2335], ["Si", 0.0, 0.0, 0.2335], ["Si", 0.1667, 0.3333, 0.2335], ["Si", 0.3333, 0.6667, 0.2335], ["Si", 0.3333, 0.1667, 0.2335], ["Si", 0.5, 0.5, 0.2335], ["Si", 0.6667, 0.8333, 0.2335], ["Si", 0.5, 1.0, 0.2335], ["Si", 0.6667, 0.3333, 0.2335], ["Si", 0.8333, 0.6667, 0.2335], ["Si", 0.8333, 0.1667, 0.2335], ["C", 0.1667, 0.6667, 0.2482], ["C", 0.3333, 0.0, 0.2482], ["C", 0.1667, 0.1667, 0.2482], ["C", 0.3333, 0.5, 0.2482], ["C", 0.5, 0.8333, 0.2482], ["C", 0.5, 0.3333, 0.2482], ["C", 0.6667, 0.6667, 0.2482], ["C", 0.8333, 0.0, 0.2482], ["C", 0.6667, 0.1667, 0.2482], ["C", 0.8333, 0.5, 0.2482], ["C", 0.0, 0.8333, 0.2482], ["C", 0.0, 0.3333, 0.2482], ["H", 0.1667, 0.6667, 0.273], ["H", 0.3333, 0.0, 0.273], ["H", 0.1667, 0.1667, 0.273], ["H", 0.3333, 0.5, 0.273], ["H", 0.5, 0.8333, 0.273], ["H", 0.5, 0.3333, 0.273], ["H", 0.6667, 0.6667, 0.273], ["H", 0.8333, 0.0, 0.273], ["H", 0.6667, 0.1667, 0.273], ["H", 0.8333, 0.5, 0.273], ["H", 0.0, 0.8333, 0.273], ["H", 0.0, 0.3333, 0.273], ["N", 0.9908, 0.7896, 0.9038], ["O", 0.985, 0.4888, 0.9614], ["N", 0.9001, 0.1719, 0.9009], ["O", 0.5664, 0.3032, 0.8638], ["Ti", 0.0033, 0.8266, 0.698], ["La", 0.3245, 0.2301, 0.8398], ["O", 0.6655, 0.8544, 0.9612], ["La", 0.0229, 0.9804, 0.7696], ["O", 0.3124, 0.0875, 0.9068], ["O", 0.1022, 0.0806, 0.8744], ["N", 0.6803, 0.5784, 0.8897], ["Ti", 0.1739, 0.666, 0.6981], ["O", 0.2439, 0.1845, 0.7867], ["O", 0.2311, 0.6823, 0.7691], ["N", 0.2473, 0.8176, 0.9057], ["N", 0.8424, 0.1919, 0.674], ["O", 0.8145, 0.3582, 0.8334], ["O", 0.4598, 0.9232, 0.8563], ["Ti", 0.0457, 0.609, 0.7642], ["O", 0.6659, 0.3192, 0.6745], ["Ti", 0.0246, 0.4362, 0.8291], ["Ti", 0.699, 0.1889, 0.6991], ["O", 0.298, 0.3797, 0.901], ["O", 0.8846, 0.8205, 0.7293], ["Ti", 0.7204, 0.9053, 0.8073], ["O", 0.4894, 0.5065, 0.6746], ["Ti", 0.0305, 0.6177, 0.8993], ["N", 0.4125, 0.479, 0.8393], ["O", 0.346, 0.3401, 0.7263], ["O", 0.631, 0.7526, 0.8383], ["La", 0.5476, 0.3657, 0.925], ["O", 0.8577, 0.3182, 0.7257], ["O", 0.5857, 0.9934, 0.9109], ["La", 0.1393, 0.1679, 0.9289], ["O", 0.8125, 0.6548, 0.9614], ["N", 0.0328, 0.512, 0.6738], ["N", 0.0361, 0.2017, 0.7303], ["N", 0.5412, 0.3888, 0.7845], ["O", 0.6532, 0.8436, 0.6738], ["Ti", 0.3171, 0.9682, 0.9417], ["Ti", 0.8606, 0.7984, 0.9325], ["Ti", 0.5875, 0.5771, 0.8122], ["N", 0.8276, 0.1756, 0.9591], ["N", 0.1774, 0.8396, 0.6747], ["Ti", 0.9587, 0.752, 0.8274], ["O", 0.3263, 0.1486, 0.9618], ["O", 0.1619, 0.9026, 0.843], ["N", 0.7555, 0.5695, 0.8237], ["O", 0.4728, 0.9956, 0.9635], ["O", 0.0431, 0.6905, 0.7238], ["O", 0.5621, 0.922, 0.7921], ["Ti", 0.9051, 0.2396, 0.7615], ["O", 0.5112, 0.0136, 0.6734], ["O", 0.7896, 0.0442, 0.8404], ["Ti", 0.4003, 0.2274, 0.7627], ["O", 0.4043, 0.0646, 0.783], ["Ti", 0.3367, 0.5287, 0.9358], ["Ti", 0.1609, 0.1806, 0.7049], ["N", 0.4706, 0.5022, 0.9574], ["Ti", 0.7509, 0.4808, 0.8652], ["Ti", 0.3473, 0.4957, 0.704], ["O", 0.0223, 0.0015, 0.6748], ["La", 0.3054, 0.8225, 0.8118], ["Ti", 0.2821, 0.4909, 0.8653], ["La", 0.6768, 0.6018, 0.732], ["Ti", 0.4232, 0.8353, 0.8934], ["O", 0.1862, 0.5119, 0.7196], ["O", 0.3268, 0.664, 0.9615], ["Ti", 0.9268, 0.3513, 0.9287], ["O", 0.8151, 0.5172, 0.7611], ["N", 0.0411, 0.7458, 0.7918], ["Ti", 0.5607, 0.0541, 0.7624], ["O", 0.6585, 0.7166, 0.7809], ["O", 0.8506, 0.6872, 0.6744], ["O", 0.3554, 0.8538, 0.7182], ["O", 0.9056, 0.8878, 0.8175], ["O", 0.3294, 0.1492, 0.6736], ["N", 0.9576, 0.9656, 0.9572], ["N", 0.9999, 0.4122, 0.7851], ["Ti", 0.0131, 0.3436, 0.6974], ["O", 0.76, 0.8615, 0.9037], ["Ti", 0.9637, 0.1314, 0.8636], ["Ti", 0.3385, 0.0091, 0.7015], ["O", 0.9819, 0.611, 0.8576], ["Ti", 0.6201, 0.706, 0.8806], ["Ti", 0.1596, 0.9242, 0.8848], ["O", 0.661, 0.3276, 0.9625], ["Ti", 0.5287, 0.8486, 0.7041], ["O", 0.7086, 0.2204, 0.7775], ["O", 0.2109, 0.5949, 0.8406], ["O", 0.1688, 0.3599, 0.9605], ["O", 0.4921, 0.6686, 0.7227], ["O", 0.8538, 0.0595, 0.7804], ["O", 0.1847, 0.0159, 0.7237], ["La", 0.6723, 0.15, 0.8664], ["O", 0.1628, 0.847, 0.9641], ["N", 0.1768, 0.3284, 0.6754], ["N", 0.4273, 0.6593, 0.8952], ["N", 0.832, 0.4229, 0.9026], ["Ti", 0.7329, 0.409, 0.7942], ["N", 0.089, 0.3151, 0.8462], ["O", 0.3446, 0.6748, 0.6731], ["Ti", 0.7537, 0.016, 0.9333], ["N", 0.6455, 0.016, 0.7268], ["O", 0.4904, 0.1546, 0.7287], ["O", 0.1085, 0.4965, 0.9077]]}, "structure_after_r2scan": {"lattice_angstrom": [[9.228, 5.328, 0.0], [-9.228, 5.328, 0.0], [0.0, 0.0, 43.124]], "sites_fractional": [["Si", 0.007, 0.5018, 0.6349], ["Si", 0.1729, 0.8353, 0.6346], ["Si", 0.0066, 0.001, 0.6361], ["Si", 0.1728, 0.3334, 0.6352], ["Si", 0.3393, 0.6684, 0.6346], ["Si", 0.3381, 0.1658, 0.6358], ["Si", 0.5029, 0.5017, 0.6369], ["Si", 0.6695, 0.8361, 0.6362], ["Si", 0.5063, 0.003, 0.6345], ["Si", 0.6705, 0.3325, 0.637], ["Si", 0.8386, 0.6688, 0.6361], ["Si", 0.839, 0.1702, 0.6346], ["C", 0.1725, 0.669, 0.6202], ["C", 0.339, 0.0017, 0.6205], ["C", 0.1714, 0.1664, 0.6211], ["C", 0.3378, 0.5012, 0.6209], ["C", 0.5042, 0.8355, 0.6206], ["C", 0.5042, 0.3351, 0.6224], ["C", 0.6706, 0.6683, 0.6224], ["C", 0.8387, 0.001, 0.622], ["C", 0.6709, 0.1685, 0.6204], ["C", 0.8365, 0.5008, 0.6222], ["C", 0.0039, 0.8343, 0.6209], ["C", 0.0062, 0.3347, 0.6202], ["Si", 0.1677, 0.6671, 0.5768], ["Si", 0.3343, 0.0002, 0.5769], ["Si", 0.1672, 0.1664, 0.5772], ["Si", 0.3338, 0.5, 0.5772], ["Si", 0.5005, 0.8337, 0.577], ["Si", 0.5007, 0.3337, 0.5778], ["Si", 0.6672, 0.6668, 0.5778], ["Si", 0.8343, 1.0, 0.5776], ["Si", 0.6672, 0.1671, 0.577], ["Si", 0.8334, 0.4999, 0.5777], ["Si", 0.0004, 0.8334, 0.5772], ["Si", 0.0012, 0.3335, 0.5769], ["C", 0.1667, 0.5, 0.5626], ["C", 0.3333, 0.8333, 0.5626], ["C", 0.1667, 1.0, 0.5626], ["C", 0.3333, 0.3333, 0.5626], ["C", 0.5, 0.6667, 0.5626], ["C", 0.5, 0.1667, 0.5626], ["C", 0.6667, 0.5, 0.5626], ["C", 0.8333, 0.8333, 0.5626], ["C", 0.6667, 1.0, 0.5626], ["C", 0.8333, 0.3333, 0.5626], ["C", 0.0, 0.6667, 0.5626], ["C", 0.0, 0.1667, 0.5626], ["Si", 0.1667, 0.5, 0.5187], ["Si", 0.3333, 0.8333, 0.5187], ["Si", 0.1667, 1.0, 0.5187], ["Si", 0.3333, 0.3333, 0.5187], ["Si", 0.5, 0.6667, 0.5187], ["Si", 0.5, 0.1667, 0.5187], ["Si", 0.6667, 0.5, 0.5187], ["Si", 0.8333, 0.8333, 0.5187], ["Si", 0.6667, 1.0, 0.5187], ["Si", 0.8333, 0.3333, 0.5187], ["Si", 0.0, 0.6667, 0.5187], ["Si", 0.0, 0.1667, 0.5187], ["C", 0.1667, 0.6667, 0.5041], ["C", 0.3333, 0.0, 0.5041], ["C", 0.1667, 0.1667, 0.5041], ["C", 0.3333, 0.5, 0.5041], ["C", 0.5, 0.8333, 0.5041], ["C", 0.5, 0.3333, 0.5041], ["C", 0.6667, 0.6667, 0.5041], ["C", 0.8333, 0.0, 0.5041], ["C", 0.6667, 0.1667, 0.5041], ["C", 0.8333, 0.5, 0.5041], ["C", 0.0, 0.8333, 0.5041], ["C", 0.0, 0.3333, 0.5041], ["Si", 0.1667, 0.6667, 0.4603], ["Si", 0.3333, 0.0, 0.4603], ["Si", 0.1667, 0.1667, 0.4603], ["Si", 0.3333, 0.5, 0.4603], ["Si", 0.5, 0.8333, 0.4603], ["Si", 0.5, 0.3333, 0.4603], ["Si", 0.6667, 0.6667, 0.4603], ["Si", 0.8333, 0.0, 0.4603], ["Si", 0.6667, 0.1667, 0.4603], ["Si", 0.8333, 0.5, 0.4603], ["Si", 0.0, 0.8333, 0.4603], ["Si", 0.0, 0.3333, 0.4603], ["C", 1.0, 0.5, 0.4458], ["C", 0.1667, 0.8333, 0.4458], ["C", 0.0, 0.0, 0.4458], ["C", 0.1667, 0.3333, 0.4458], ["C", 0.3333, 0.6667, 0.4458], ["C", 0.3333, 0.1667, 0.4458], ["C", 0.5, 0.5, 0.4458], ["C", 0.6667, 0.8333, 0.4458], ["C", 0.5, 1.0, 0.4458], ["C", 0.6667, 0.3333, 0.4458], ["C", 0.8333, 0.6667, 0.4458], ["C", 0.8333, 0.1667, 0.4458], ["Si", 1.0, 0.5, 0.4019], ["Si", 0.1667, 0.8333, 0.4019], ["Si", 0.0, 0.0, 0.4019], ["Si", 0.1667, 0.3333, 0.4019], ["Si", 0.3333, 0.6667, 0.4019], ["Si", 0.3333, 0.1667, 0.4019], ["Si", 0.5, 0.5, 0.4019], ["Si", 0.6667, 0.8333, 0.4019], ["Si", 0.5, 1.0, 0.4019], ["Si", 0.6667, 0.3333, 0.4019], ["Si", 0.8333, 0.6667, 0.4019], ["Si", 0.8333, 0.1667, 0.4019], ["C", 0.1667, 0.6667, 0.3873], ["C", 0.3333, 0.0, 0.3873], ["C", 0.1667, 0.1667, 0.3873], ["C", 0.3333, 0.5, 0.3873], ["C", 0.5, 0.8333, 0.3873], ["C", 0.5, 0.3333, 0.3873], ["C", 0.6667, 0.6667, 0.3873], ["C", 0.8333, 0.0, 0.3873], ["C", 0.6667, 0.1667, 0.3873], ["C", 0.8333, 0.5, 0.3873], ["C", 0.0, 0.8333, 0.3873], ["C", 0.0, 0.3333, 0.3873], ["H", 0.1667, 0.6667, 0.3625], ["H", 0.3333, 0.0, 0.3625], ["H", 0.1667, 0.1667, 0.3625], ["H", 0.3333, 0.5, 0.3625], ["H", 0.5, 0.8333, 0.3625], ["H", 0.5, 0.3333, 0.3625], ["H", 0.6667, 0.6667, 0.3625], ["H", 0.8333, 0.0, 0.3625], ["H", 0.6667, 0.1667, 0.3625], ["H", 0.8333, 0.5, 0.3625], ["H", 0.0, 0.8333, 0.3625], ["H", 0.0, 0.3333, 0.3625], ["Si", 0.9946, 0.4978, 0.999], ["Si", 0.1617, 0.832, 0.0024], ["Si", 0.9852, 0.9901, 0.9978], ["Si", 0.1619, 0.3363, 0.999], ["Si", 0.3294, 0.6652, 0.9999], ["Si", 0.3309, 0.163, 0.0006], ["Si", 0.4923, 0.4982, 0.9981], ["Si", 0.6615, 0.8345, 0.9999], ["Si", 0.495, 0.9975, 0.0021], ["Si", 0.6626, 0.33, 0.0002], ["Si", 0.8256, 0.6603, 0.0001], ["Si", 0.8296, 0.1671, 0.9998], ["C", 0.1622, 0.6644, 0.0141], ["C", 0.3293, 0.9985, 0.0163], ["C", 0.1597, 0.1635, 0.0115], ["C", 0.3284, 0.4984, 0.0146], ["C", 0.495, 0.8308, 0.0149], ["C", 0.4957, 0.3328, 0.014], ["C", 0.6607, 0.6652, 0.0134], ["C", 0.8284, 0.9994, 0.0147], ["C", 0.6627, 0.1643, 0.0149], ["C", 0.8294, 0.4973, 0.0145], ["C", 0.9927, 0.8295, 0.0143], ["C", 0.9966, 0.3332, 0.0144], ["Si", 0.1657, 0.6656, 0.0582], ["Si", 0.333, 0.0001, 0.0592], ["Si", 0.1648, 0.1659, 0.0573], ["Si", 0.3326, 0.4995, 0.0582], ["Si", 0.4992, 0.8326, 0.0585], ["Si", 0.4993, 0.3336, 0.058], ["Si", 0.6652, 0.6661, 0.0578], ["Si", 0.8328, 0.0, 0.0582], ["Si", 0.6663, 0.1662, 0.0585], ["Si", 0.8329, 0.4996, 0.0582], ["Si", 0.9982, 0.8328, 0.0583], ["Si", 0.9996, 0.3334, 0.0581], ["C", 0.1667, 0.5, 0.0729], ["C", 0.3333, 0.8333, 0.0729], ["C", 0.1667, 1.0, 0.0729], ["C", 0.3333, 0.3333, 0.0729], ["C", 0.5, 0.6667, 0.0729], ["C", 0.5, 0.1667, 0.0729], ["C", 0.6667, 0.5, 0.0729], ["C", 0.8333, 0.8333, 0.0729], ["C", 0.6667, 1.0, 0.0729], ["C", 0.8333, 0.3333, 0.0729], ["C", 0.0, 0.6667, 0.0729], ["C", 0.0, 0.1667, 0.0729], ["Si", 0.1667, 0.5, 0.1168], ["Si", 0.3333, 0.8333, 0.1168], ["Si", 0.1667, 1.0, 0.1168], ["Si", 0.3333, 0.3333, 0.1168], ["Si", 0.5, 0.6667, 0.1168], ["Si", 0.5, 0.1667, 0.1168], ["Si", 0.6667, 0.5, 0.1168], ["Si", 0.8333, 0.8333, 0.1168], ["Si", 0.6667, 1.0, 0.1168], ["Si", 0.8333, 0.3333, 0.1168], ["Si", 0.0, 0.6667, 0.1168], ["Si", 0.0, 0.1667, 0.1168], ["C", 0.1667, 0.6667, 0.1314], ["C", 0.3333, 0.0, 0.1314], ["C", 0.1667, 0.1667, 0.1314], ["C", 0.3333, 0.5, 0.1314], ["C", 0.5, 0.8333, 0.1314], ["C", 0.5, 0.3333, 0.1314], ["C", 0.6667, 0.6667, 0.1314], ["C", 0.8333, 0.0, 0.1314], ["C", 0.6667, 0.1667, 0.1314], ["C", 0.8333, 0.5, 0.1314], ["C", 0.0, 0.8333, 0.1314], ["C", 0.0, 0.3333, 0.1314], ["Si", 0.1667, 0.6667, 0.1752], ["Si", 0.3333, 0.0, 0.1752], ["Si", 0.1667, 0.1667, 0.1752], ["Si", 0.3333, 0.5, 0.1752], ["Si", 0.5, 0.8333, 0.1752], ["Si", 0.5, 0.3333, 0.1752], ["Si", 0.6667, 0.6667, 0.1752], ["Si", 0.8333, 0.0, 0.1752], ["Si", 0.6667, 0.1667, 0.1752], ["Si", 0.8333, 0.5, 0.1752], ["Si", 0.0, 0.8333, 0.1752], ["Si", 0.0, 0.3333, 0.1752], ["C", 1.0, 0.5, 0.1896], ["C", 0.1667, 0.8333, 0.1896], ["C", 0.0, 0.0, 0.1896], ["C", 0.1667, 0.3333, 0.1896], ["C", 0.3333, 0.6667, 0.1896], ["C", 0.3333, 0.1667, 0.1896], ["C", 0.5, 0.5, 0.1896], ["C", 0.6667, 0.8333, 0.1896], ["C", 0.5, 1.0, 0.1896], ["C", 0.6667, 0.3333, 0.1896], ["C", 0.8333, 0.6667, 0.1896], ["C", 0.8333, 0.1667, 0.1896], ["Si", 1.0, 0.5, 0.2335], ["Si", 0.1667, 0.8333, 0.2335], ["Si", 0.0, 0.0, 0.2335], ["Si", 0.1667, 0.3333, 0.2335], ["Si", 0.3333, 0.6667, 0.2335], ["Si", 0.3333, 0.1667, 0.2335], ["Si", 0.5, 0.5, 0.2335], ["Si", 0.6667, 0.8333, 0.2335], ["Si", 0.5, 1.0, 0.2335], ["Si", 0.6667, 0.3333, 0.2335], ["Si", 0.8333, 0.6667, 0.2335], ["Si", 0.8333, 0.1667, 0.2335], ["C", 0.1667, 0.6667, 0.2482], ["C", 0.3333, 0.0, 0.2482], ["C", 0.1667, 0.1667, 0.2482], ["C", 0.3333, 0.5, 0.2482], ["C", 0.5, 0.8333, 0.2482], ["C", 0.5, 0.3333, 0.2482], ["C", 0.6667, 0.6667, 0.2482], ["C", 0.8333, 0.0, 0.2482], ["C", 0.6667, 0.1667, 0.2482], ["C", 0.8333, 0.5, 0.2482], ["C", 0.0, 0.8333, 0.2482], ["C", 0.0, 0.3333, 0.2482], ["H", 0.1667, 0.6667, 0.273], ["H", 0.3333, 0.0, 0.273], ["H", 0.1667, 0.1667, 0.273], ["H", 0.3333, 0.5, 0.273], ["H", 0.5, 0.8333, 0.273], ["H", 0.5, 0.3333, 0.273], ["H", 0.6667, 0.6667, 0.273], ["H", 0.8333, 0.0, 0.273], ["H", 0.6667, 0.1667, 0.273], ["H", 0.8333, 0.5, 0.273], ["H", 0.0, 0.8333, 0.273], ["H", 0.0, 0.3333, 0.273], ["N", 0.0144, 0.7965, 0.9091], ["O", 0.9907, 0.4889, 0.961], ["N", 0.9209, 0.1658, 0.902], ["O", 0.584, 0.2961, 0.8647], ["Ti", 0.0096, 0.8279, 0.6974], ["La", 0.3345, 0.2199, 0.8413], ["O", 0.6632, 0.8529, 0.9621], ["La", 0.0348, 0.9727, 0.7697], ["O", 0.3261, 0.0838, 0.9064], ["O", 0.1125, 0.0654, 0.8755], ["N", 0.6949, 0.5695, 0.8917], ["Ti", 0.1782, 0.6669, 0.6975], ["O", 0.256, 0.1747, 0.7879], ["O", 0.2517, 0.674, 0.7701], ["N", 0.2677, 0.8166, 0.9072], ["N", 0.8453, 0.1885, 0.6741], ["O", 0.8448, 0.3605, 0.8342], ["O", 0.4767, 0.9181, 0.8572], ["Ti", 0.0673, 0.5971, 0.7635], ["O", 0.6695, 0.3179, 0.675], ["Ti", 0.0427, 0.4133, 0.8265], ["Ti", 0.7048, 0.1871, 0.6988], ["O", 0.3028, 0.3704, 0.9012], ["O", 0.8922, 0.8113, 0.7303], ["Ti", 0.7325, 0.8926, 0.8075], ["O", 0.494, 0.5058, 0.6749], ["Ti", 0.0321, 0.6063, 0.9042], ["N", 0.4303, 0.4736, 0.8412], ["O", 0.3491, 0.3415, 0.726], ["O", 0.648, 0.7441, 0.8391], ["La", 0.5474, 0.3542, 0.9253], ["O", 0.8637, 0.3101, 0.7256], ["O", 0.6053, 0.992, 0.9115], ["La", 0.1499, 0.1569, 0.9296], ["O", 0.8157, 0.6504, 0.962], ["N", 0.0331, 0.5083, 0.674], ["N", 0.0415, 0.1939, 0.7305], ["N", 0.5541, 0.3775, 0.7866], ["O", 0.6576, 0.843, 0.6739], ["Ti", 0.3255, 0.9632, 0.942], ["Ti", 0.8695, 0.7931, 0.933], ["Ti", 0.6, 0.5649, 0.8128], ["N", 0.8355, 0.1732, 0.9597], ["N", 0.1799, 0.8365, 0.6747], ["Ti", 0.9748, 0.7431, 0.8282], ["O", 0.3341, 0.1465, 0.9622], ["O", 0.1796, 0.8978, 0.8429], ["N", 0.768, 0.5598, 0.8249], ["O", 0.479, 0.9899, 0.9639], ["O", 0.0577, 0.6909, 0.7251], ["O", 0.5752, 0.9129, 0.7931], ["Ti", 0.9132, 0.2236, 0.7596], ["O", 0.514, 0.0113, 0.6736], ["O", 0.8038, 0.0328, 0.8413], ["Ti", 0.4127, 0.2171, 0.7643], ["O", 0.4154, 0.054, 0.7841], ["Ti", 0.3402, 0.5241, 0.9362], ["Ti", 0.1703, 0.181, 0.7047], ["N", 0.4688, 0.4917, 0.9578], ["Ti", 0.7667, 0.4757, 0.8668], ["Ti", 0.3531, 0.4967, 0.7043], ["O", 0.0244, 0.9972, 0.6749], ["La", 0.3176, 0.8118, 0.8133], ["Ti", 0.2964, 0.4842, 0.8661], ["La", 0.6857, 0.5961, 0.7313], ["Ti", 0.4433, 0.8341, 0.8947], ["O", 0.186, 0.5098, 0.7196], ["O", 0.3311, 0.6585, 0.9618], ["Ti", 0.9476, 0.3423, 0.9301], ["O", 0.8253, 0.5082, 0.761], ["N", 0.0526, 0.7191, 0.7938], ["Ti", 0.5723, 0.0448, 0.7642], ["O", 0.6684, 0.7057, 0.7817], ["O", 0.8539, 0.6847, 0.6748], ["O", 0.3596, 0.8504, 0.718], ["O", 0.9223, 0.8785, 0.8174], ["O", 0.3332, 0.1476, 0.6738], ["N", 0.9528, 0.9652, 0.9574], ["N", 0.0171, 0.3957, 0.7827], ["Ti", 0.0181, 0.3448, 0.6963], ["O", 0.7654, 0.85, 0.9043], ["Ti", 0.9771, 0.1177, 0.8643], ["Ti", 0.3458, 0.0079, 0.7015], ["O", 0.9877, 0.6243, 0.8635], ["Ti", 0.6308, 0.6933, 0.881], ["Ti", 0.1762, 0.9148, 0.8854], ["O", 0.6608, 0.3235, 0.963], ["Ti", 0.5338, 0.8463, 0.7039], ["O", 0.7189, 0.2114, 0.7789], ["O", 0.2121, 0.5767, 0.8407], ["O", 0.1634, 0.3519, 0.96], ["O", 0.4985, 0.6667, 0.7232], ["O", 0.8644, 0.0471, 0.7807], ["O", 0.1899, 0.013, 0.7234], ["La", 0.6915, 0.1452, 0.867], ["O", 0.1691, 0.8454, 0.9645], ["N", 0.1786, 0.3264, 0.6757], ["N", 0.4391, 0.6511, 0.8954], ["N", 0.8504, 0.4148, 0.904], ["Ti", 0.7507, 0.4037, 0.7944], ["N", 0.1074, 0.2966, 0.8457], ["O", 0.3484, 0.6724, 0.6732], ["Ti", 0.7696, 0.0096, 0.9352], ["N", 0.6525, 0.0122, 0.7271], ["O", 0.4934, 0.1498, 0.7294], ["O", 0.1263, 0.4976, 0.9092]]}, "definitions": "The barrier for holes is the channel's valence edge less the insulator's, and that for electrons is the insulator's conduction edge less the channel's. By our own rule, the glass's valence edge passes over one filled level for every 20 anions, which in oxides usually puts it 0.2 to 0.7 eV under the highest, and with nitrogen can put it further. Its conduction edge passes over up to as many empty levels that are spread over fewer than ten atoms.", "run_times": ["r²SCAN and HSE06 on the channel's crystal (8 atoms): 8 s on 16 vCPUs (Intel Xeon).", "melt, quench and vibrations of the glass with PET-MAD, 6 runs (106 atoms): 1,909 to 2,407 s each on 4 vCPUs (AMD EPYC).", "r²SCAN relaxation of the glass in the DFT code, 6 runs (106 atoms): 235 to 516 s each on 16 vCPUs (Intel Xeon).", "levels of the glass in the DFT code, once with HSE06 and twice with dielectric-dependent PBE0, 6 runs (106 atoms): 473 to 537 s each on 16 vCPUs (Intel Xeon).", "melt and quench of the insulator on the channel with PET-MAD, 10 runs (274 atoms): 665 to 1,667 s each on 16 vCPUs (AMD EPYC, Intel Xeon).", "r²SCAN relaxation of the stack in the DFT code, 10 runs (370 atoms): 268 to 507 s each on 16 vCPUs (Intel Xeon)."]}